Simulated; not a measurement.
{"formula": "Li7FeO5F", "space_group": "P1", "property": "refractive index and optical absorption", "method": {"name": "r²SCAN+U by independent particles, moved to HSE06's gap, without excitons, local fields, phonons or spin–orbit coupling", "program": "dft", "known_error": "We have no test on magnets, and in our tests on 54 other crystals with direct gaps over 1.2 eV, it missed the refractive index measured below the gap by 3% on average."}, "notes": ["The onsets share the error of HSE06's gap. In our tests on 44 magnetic insulators of 3d metals, HSE06 missed the measured gap, mostly an edge of absorption, by 0.7 eV on average, and was usually too wide.", "Coordinates of k are in the reciprocal axes of the conventional cell.", "The remaining notes are on the crystal's structure and ground state.", "In our tests on oxides, the gap in r²SCAN with a U missed measured ones by 0.5 eV on average, and was about as often too wide as too narrow.", "r²SCAN+U can choose the wrong magnetic order, or give one to a crystal that really has none."], "caution": "Some of these results are doubtful; see the notes after them.", "values": {"refractive_index_at_long_wavelengths": 1.82, "electronic_permittivity": 3.29, "refractive_index_at_589_nm": 2.05, "refractive_index_at_589_nm_by_polarisation": {"at 46° from c": 1.9, "at 18° from a": 2.1, "at 46° from b": 2.14}, "birefringence_at_long_wavelengths": 0.135, "birefringence_at_589_nm": 0.234, "abbe_number": null, "onset_of_direct_absorption_at_1_per_μm_eV": 2.28, "onset_above_band_gap_eV": 0.1, "onset_of_direct_absorption_at_10_per_μm_eV": 2.33, "direct_absorption_at_589_nm_per_μm": 0, "efficiency_of_an_ideal_solar_cell_0.5_μm_thick_by_direct_absorption_percent": 15.3}, "structure": {"cell": {"a": 5.405, "b": 5.415, "c": 10.705, "alpha": 86.67, "beta": 86.72, "gamma": 61.58}, "sites": [["Li", "1a", 0, 0, 0], ["Li", "1a", -0.0126, 0.3184, 0.6628], ["Li", "1a", 0.0356, 0.9684, 0.5151], ["Li", "1a", 0.0673, 0.5905, 0.1508], ["Li", "1a", 0.2982, 0.9559, 0.7959], ["Li", "1a", 0.3285, 0.6193, 0.665], ["Li", "1a", 0.37, 0.9434, 0.164], ["Li", "1a", 0.6254, 0.3402, 0.1673], ["Li", "1a", 0.6442, 0.0593, 0.6525], ["Li", "1a", 0.6736, 0.6685, 0.4992], ["Li", "1a", 0.6985, 0.6385, 0.016], ["Li", "1a", 0.7212, 0.9033, 0.2924], ["Li", "1a", 0.9399, 0.7119, 0.7983], ["Li", "1a", 0.9607, 0.3091, 0.3011], ["Fe", "1a", 0.3519, 0.3269, 0.4213], ["Fe", "1a", 0.3605, 0.313, 0.9214], ["O", "1a", 0.0215, 0.3451, 0.4741], ["O", "1a", 0.0098, 0.9672, 0.6996], ["O", "1a", 0.0563, 0.636, 0.9685], ["O", "1a", 0.2899, 0.321, 0.7556], ["O", "1a", 0.3484, 0.2585, 0.2558], ["O", "1a", 0.3622, 0.6031, 0.4935], ["O", "1a", 0.3711, 0.9837, 0.9698], ["O", "1a", 0.6395, 0.3163, 0.9948], ["O", "1a", 0.6769, 0.0207, 0.4636], ["O", "1a", 0.716, 0.6207, 0.2015], ["F", "1a", 0.6481, 0.6905, 0.7016], ["F", "1a", 0.9969, 0.9811, 0.2]], "relaxed_in": "r²SCAN+U (U = 2.5 eV on Fe)", "starting_structure": "a calculated one from the Materials Project"}, "ground_state": {"method": "r²SCAN+U", "program": "dft", "energy_above_hull_meV_per_atom": 68, "magnetic_order": "ferrimagnetic", "kind_of_order_is_decided_in_this_method": false}, "notes_on_the_results": {"notes": ["Every transition is moved up by 1.26 eV, which makes the least direct gap 2.28 eV, as in HSE06. The band gap in HSE06 is 2.19 eV, and without a phonon or the flip of a spin nothing is absorbed between the two.", "The transition across r²SCAN+U's least direct gap, at the zone-boundary point k = (0.5, 0, 0.5), is weak: its Kane energy 2|p|²/m is 0.02 eV, as a mean over polarisations. No transition at that point up to 3.0 eV higher has a mean Kane energy of 1 eV. But absorption is strong just above that gap, so the transition across the least direct gap doesn't describe the edge.", "The polarisations' onsets lie close together: their spread, from where one reaches 1 per μm to where all do, is 0.02 eV.", "Up to 9 eV, the mean ε₂, smoothed by 0.1 eV, has 5 peaks, of which the lowest in energy and the most prominent are 2.0 at 2.5 eV, 2.2 at 6.1 eV, 2.6 at 7.0 eV and 2.5 at 8.4 eV.", "The mean index doesn't rise from 656 nm to 486, where it is 1.95 and 1.83, so it has no Abbe number.", "Sunlight (AM1.5G) offers 10.9 mA/cm² above the band gap of 2.19 eV, of which a film 500 nm thick on a mirror, with no reflection at its front, absorbs 8.9 by direct transitions. With only the radiative loss of a perfect absorber with that gap, a film's efficiency would be 15.3%. That is as uncertain as the absorption near the edge.", "The shift exceeds the gap that it corrects, so the strength of the absorption near the edge is uncertain. Where that absorption is strong, the index is uncertain too, even at long wavelengths. In a magnet one shift for all transitions is crude, and those within an ion's own shell, which colour many such crystals, are missing.", "The remaining notes are on the crystal's structure and ground state.", "The magnetic order is undecided, since the lowest states are too close to rank with confidence. Its opposed Fe moments are equal, as in an antiferromagnet, and it counts as ferrimagnetic only because no symmetry relates their sites."]}, "run_times": {"this_property": ["HSE06 single point with band energies (28 atoms, 32 k-points, bands at 8 k-points, spin-polarised): 3.8 min on 16 vCPUs (Intel Xeon).", "r²SCAN+U single point with independent-particle optics (28 atoms, 168 k-points, 152 bands, k·p interpolation between the k-points, spin-polarised): 3.8 min on 16 vCPUs (Intel Xeon).", "r²SCAN+U single point with independent-particle optics (28 atoms, 168 k-points, 1 k-point for the optics, 44 empty bands, spin-polarised): 2.5 min on 16 vCPUs (Intel Xeon).", "Together these used 2.7 vCPU-hours."]}}